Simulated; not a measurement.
{"formula": "Rb3SrPb2F9", "space_group": "P-3m1", "property": "electric field gradients and quadrupole couplings", "method": {"name": "r²SCAN", "program": "dft", "known_error": "In our tests on 74 crystals, 83 quadrupole couplings of various elements lay typically 10% from the measured ones, and within 25% four times in five, though small ones can be far off."}, "notes": ["The gradients are for atoms at rest. Vzz is the tensor's principal value of largest size. A coupling is the size of eQVzz/h, for the isotope's tabulated quadrupole moment Q (Stone, IAEA, INDC(NDS)-0833, 2021). A site's number counts its element's sites in the structure's order.", "Spin–orbit coupling is left out, which can move the gradients at and beside Pb. In our tests it moved some heavy elements' by next to nothing, and Bi's in Bi₂Se₃ by over half.", "We haven't compared a gradient at Pb with measurement, so the known error doesn't cover it.", "The remaining notes are on the crystal's structure and ground state.", "Without spin–orbit coupling, the gap in r²SCAN of a halide of Tl or Pb is typically about 10% too narrow.", "With spin–orbit coupling a gap in r²SCAN is usually too narrow, so it needn't be nearer the real one than the gap without."], "structure": {"cell": {"a": 6.728, "c": 8.38}, "sites": [["Rb", "1a", 0, 0, 0], ["Rb", "2d", "1/3", "2/3", 0.2743], ["Sr", "1b", 0, 0, 0.5], ["Pb", "2d", "1/3", "2/3", 0.8219], ["F", "3e", 0.5, 0, 0], ["F", "6i", 0.1576, 0.8424, 0.6793]], "relaxed_in": "r²SCAN", "starting_structure": "a calculated one from the Alexandria database"}, "values": {"sites": {"Rb1": {"Vzz_1e21_V_per_m2": -1.61, "asymmetry": 0.0, "Vzz_axis": "along c", "isotope": "87Rb", "quadrupole_coupling_size_MHz": 5.18, "highest_NQR_line_MHz": 2.59}, "Rb2": {"Vzz_1e21_V_per_m2": 0.097, "asymmetry": 0.0, "Vzz_axis": "along c", "isotope": "87Rb", "quadrupole_coupling_size_MHz": 0.312, "highest_NQR_line_MHz": 0.156}, "Sr": {"Vzz_1e21_V_per_m2": -5.63, "asymmetry": 0.0, "isotope": "87Sr", "quadrupole_coupling_size_MHz": 41.5, "highest_NQR_line_MHz": 6.92}, "Pb": {"Vzz_1e21_V_per_m2": 3.82, "asymmetry": 0.0}, "F1": {"Vzz_1e21_V_per_m2": 3.14, "asymmetry": 0.09}, "F2": {"Vzz_1e21_V_per_m2": 1.32, "asymmetry": 0.33}}}, "ground_state": {"method": "r²SCAN", "program": "dft", "energy_above_hull_meV_per_atom": 73, "magnetic_order": "none"}, "run_times": {"this_property": ["r²SCAN single point with electric field gradients (15 atoms, 144 k-points): 18 s on 4 vCPUs (Intel Xeon)."]}}